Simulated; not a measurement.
{"formula": "RbLi2InBr6", "space_group": "R-3", "property": "refractive index and optical absorption", "method": {"name": "r²SCAN+rVV10 by independent particles, moved to HSE06's gap, without excitons, local fields, phonons or spin–orbit coupling", "program": "dft", "known_error": "In our tests on 54 crystals with direct gaps over 1.2 eV, it missed the refractive index measured below the gap by 3% on average, while Abbe numbers were about a quarter too high, and absorption near the edge was often only half the measured."}, "notes": ["The onsets rest on HSE06's gap, which is too narrow in such halides, and leave out excitons, which lower a real edge and so take back part of that error. In our tests on five, that gap lay from 1.5 eV under the measured edge of absorption to 0.3 above it.", "The remaining notes are on the crystal's structure and ground state.", "The gap of a halide in r²SCAN+rVV10 is typically 25 to 35% too narrow, by our tests."], "caution": "Some of these results are doubtful; see the notes after them.", "structure": {"cell": {"a": 6.759, "c": 24.234}, "sites": [["Rb", "3a", 0, 0, 0], ["Li", "6c", 0, 0, 0.1688], ["In", "3b", 0, 0, 0.5], ["Br", "18f", 0.0043, 0.3297, 0.4373]], "relaxed_in": "r²SCAN+rVV10", "starting_structure": "a calculated one from the Alexandria database"}, "values": {"refractive_index_at_long_wavelengths": 1.76, "electronic_permittivity": 3.1, "refractive_index_at_589_nm": 1.8, "refractive_index_at_589_nm_by_polarisation": {"across c": 1.81, "along c": 1.78}, "birefringence_at_long_wavelengths": 0.021, "birefringence_at_589_nm": 0.027, "abbe_number": 26, "onset_of_direct_absorption_at_1_per_μm_eV": 4.19, "onset_above_band_gap_eV": 0.05, "onset_of_direct_absorption_at_10_per_μm_eV": 4.41, "direct_absorption_at_589_nm_per_μm": 0, "efficiency_of_an_ideal_solar_cell_0.5_μm_thick_by_direct_absorption_percent": 0.0}, "ground_state": {"method": "r²SCAN+rVV10", "program": "dft", "energy_above_hull_meV_per_atom": 18, "magnetic_order": "none"}, "notes_on_the_results": {"notes": ["Every transition is moved up by 0.65 eV, which makes the least direct gap 4.19 eV, as in HSE06. The band gap in HSE06 is 4.14 eV, and without phonons nothing is absorbed between the two.", "The transition across r²SCAN+rVV10's least direct gap, at Γ, is allowed: its Kane energy 2|p|²/m is 2.88 eV, as a mean over polarisations (4.3 across c and 0.00 along c). That is summed over the 2 transitions within about 0.03 eV of the lowest.", "Some polarisation reaches 1 per μm at 4.19 eV, and at 4.49 eV all of them do, a spread of 0.30 eV. By axis, it is first reached at 4.19 eV across c and 4.49 eV along c.", "Up to 11 eV, the mean ε₂, smoothed by 0.1 eV, has 5 peaks, of which the lowest in energy and the most prominent are 1.1 at 4.8 eV, 3.4 at 6.8 eV, 4.4 at 8.5 eV and 5.0 at 10.3 eV.", "Spin–orbit coupling, which is left out, narrows the least direct gap by 0.19 eV, and may move the onsets by as much."]}, "run_times": {"this_property": ["HSE06 single point with band energies (10 atoms, 25 k-points, bands at 6 k-points): 11 s on 16 vCPUs (Intel Xeon).", "r²SCAN+rVV10 single point with independent-particle optics (10 atoms, 4×4×4 k-mesh, 91 bands, k·p interpolation between the k-points): 98 s on 4 vCPUs (Intel Xeon).", "r²SCAN+rVV10 single point with independent-particle optics (10 atoms, 4×4×4 k-mesh, 1 k-point for the optics, 27 empty bands): 63 s on 4 vCPUs (Intel Xeon).", "Together these used 14 vCPU-minutes."]}}